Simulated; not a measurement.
{"formula": "Nb3WMo", "space_group": "C2/m", "property": "relaxed structure and formation energy", "method": {"name": "r²SCAN", "program": "dft", "known_error": "On alloys and other crystals with few anions or none in our tests, it missed measured formation enthalpies by 0.05 eV per atom and volumes by 1.5% on average. Its competing phases and elements may have used any of our builds. Put on one zero, their energies agreed within 0.13 meV per atom in nine of ten, but about one magnetic run in fifty ended in another state."}, "notes": ["A learned potential took the relaxation's first steps, and DFT finished it. No distortion of lower symmetry was looked for, except any that an order of spins or orbitals brings, so the crystal may be unstable against one.", "The values with spin–orbit coupling rest on a further run, with no atom moved. All the others leave it out.", "The hull is built from a list of measured and predicted phases of these elements, in the same method. Most of those were relaxed by a learned potential and then loosely by DFT, which in a few left the potential's cell as it was.", "In our tests the cohesive energies of 22 transition metals missed by 0.4 eV per atom on average, and a compound carries its elements' errors in proportion.", "The states at the Fermi level are averaged over about 0.1 eV.", "A label such as Nb1 counts that element's sites, in the structure's order.", "The formation energy is relative to bcc Nb, bcc W and bcc Mo."], "values": {"formation_energy_eV_per_atom": -0.064, "energy_above_hull_meV_per_atom": 20, "cohesive_energy_eV_per_atom": 6.64, "band_gap_eV": 0.0, "states_at_fermi_level_per_eV_per_atom": 0.73, "unenhanced_sommerfeld_coefficient_mJ_per_K2_per_mol_of_atoms": 1.71, "density_g_per_cm3": 10.92, "volume_Å3_per_atom": 16.99, "magnetic_order": "none", "formation_energy_with_spin_orbit_eV_per_atom": -0.058, "band_gap_with_spin_orbit_eV": 0.0, "states_at_fermi_level_with_spin_orbit_per_eV_per_atom": 0.73, "dimensions_of_bonding": 3, "is_polar": false, "nearest_neighbours_Å": {"Nb–Mo": 2.76, "W–Mo": 2.76, "Nb–W": 2.78}, "neighbours": {"Nb1": "5 Mo (2 at 2.76, 2 at 2.82 and 1 at 3.34 Å), 8 Nb at 2.85 to 3.23 Å and 1 W at 3.21 Å", "Nb2": "3 Mo (2 at 2.78 and 1 at 3.24 Å), 3 W (2 at 2.80 and 1 at 3.22 Å) and 8 Nb (4 at 2.85 and 4 at 3.22 to 3.24 Å)", "Nb3": "5 W (2 at 2.78, 2 at 2.82 and 1 at 3.32 Å), 8 Nb at 2.83 to 3.24 Å and 1 Mo at 3.22 Å", "W": "2 Mo at 2.76 Å, 9 Nb (6 at 2.78 to 2.82 and 3 at 3.21 to 3.32 Å) and 3 W (2 at 3.22 and 1 at 3.30 Å)", "Mo": "9 Nb (6 at 2.76 to 2.82 and 3 at 3.22 to 3.34 Å), 2 W at 2.76 Å and 3 Mo (2 at 3.22 and 1 at 3.29 Å)"}, "lowest_mixture_of_other_formulas": [{"formula": "Nb2Mo", "space_group": "I4/mmm", "share_of_atoms": 0.6, "formation_energy_eV_per_atom": -0.1, "structure_is_from": "Alexandria"}, {"formula": "NbW", "space_group": "Fd-3m", "share_of_atoms": 0.4, "formation_energy_eV_per_atom": -0.058, "structure_is_from": "OQMD"}], "energy_above_that_mixture_meV_per_atom": 20}, "structure": {"cell": {"a": 10.246, "b": 3.223, "c": 10.289, "beta": 90.86}, "sites": [["Nb", "4i", 0.1449, 0, 0.4515], ["Nb", "4i", 0.2485, 0, 0.7494], ["Nb", "4i", 0.3537, 0, 0.0478], ["W", "4i", 0.0487, 0, 0.1534], ["Mo", "4i", 0.4517, 0, 0.347]], "relaxed_in": "r²SCAN", "before_relaxation": {"source": "a calculated one from the Alexandria database", "space_group": "C2/m", "cell": {"a": 10.301, "b": 3.238, "c": 10.305, "beta": 90.28}, "sites": [["Nb", "4i", 0.1455, 0, 0.4512], ["Nb", "4i", 0.2487, 0, 0.7494], ["Nb", "4i", 0.3533, 0, 0.0483], ["W", "4i", 0.0488, 0, 0.1531], ["Mo", "4i", 0.4516, 0, 0.3473]]}}, "notes_on_the_results": {"notes": ["Another structure of this formula, one from OQMD in space group C2/m too but with its atoms arranged differently, lies 16 meV per atom below the crystal. That structure has a formation energy of −0.080 eV per atom and 17.0 Å³ per atom, and is listed with 10 atoms in its primitive cell. On its own mesh of k-points, that structure's gap is zero in r²SCAN.", "No lower state came from starting with parallel or opposed spins."]}, "run_times": {"relaxation_and_ground_state": ["The learned potential PET-MAD, first guess at the structure, which DFT may not use (10 atoms): 22 s on 4 vCPUs (Intel Xeon).", "r²SCAN single point, 2 runs (10 atoms): 11 s (192 k-points, light settings) and 20 s (80 k-points, spin-polarised) on 4 vCPUs (Intel Xeon).", "r²SCAN single point, 11 runs (10 atoms): from 6 s to 13 s (both of those: 192 k-points, spin-polarised, light settings) on 16 vCPUs, summing to 99 s.", "r²SCAN relaxation, 2 runs (10 atoms): 14 s (240 k-points, 6 steps) and 23 s (576 k-points, 5 steps) on 16 vCPUs (AMD EPYC).", "r²SCAN single point with band energies (10 atoms, 288 k-points, bands at 348 k-points): 9 s on 16 vCPUs (AMD EPYC).", "r²SCAN single point with density of states (10 atoms, 96 k-points, 768-point k-mesh for the density of states): 10 s on 16 vCPUs (AMD EPYC).", "r²SCAN+SOC single point with density of states (10 atoms, 96 k-points, 768-point k-mesh for the density of states): 33 s on 16 vCPUs (AMD EPYC).", "Together these used 54 vCPU-minutes."]}}